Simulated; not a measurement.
{"formula": "FePd6Al", "space_group": "Cmmm", "property": "orbital make-up of the electronic states", "method": {"name": "r²SCAN, with Löwdin's projections of the states", "program": "our DFT code", "known_error": "In our tests on 61 crystals, our DFT code and VASP agreed within 0.05 eV on a centre and 1 point on a share nine times in ten, but another choice of orbitals often changes a share by 10 to 60% of itself, and typically moves a centre by 0.1 eV, or by 0.3 for an early metal's d and 0.7 for a metal's p."}, "notes": ["Our DFT code projects the states on free atoms' orbitals, made orthogonal by Löwdin's method, and our own script averages over energy, so counts and shares are approximate.", "A shell's centre is the mean energy of the middle 80% of its filled states, over all its element's atoms, and its marks are the means around their 10% and 90% points. Its count includes its share of the bonds, so a formally empty shell has one too.", "Energies are from the Fermi level, and states are counted down to −12 eV, or −17 for Al 3p. A shell may have gaps between its marks, so its centre is a mean and needn't be a level. Weight in a distant band can pull a mark far out, and the centre too.", "Densities of states are of both spins, and are converged to about 5%, except beside narrow peaks and in dips. Those at the Fermi level are averaged over about 0.1 eV, so beside a steep edge they take in its tail.", "The rest of the states lies in shells that aren't named, such as most elements' outer s, or in no orbital, as between the atoms. Most metals' empty p shells aren't projected on, so their neighbours' counts and shares take in part of that weight.", "The remaining notes are on the crystal's structure and ground state.", "r²SCAN puts the magnetic metals Cr, Fe and Co too low in energy beside many of their compounds, so one that has been made can seem unstable, most of all where that element is among its competing phases.", "r²SCAN can give a metal moments that are too large, or that the real one lacks, and can choose the wrong order."], "values": {"filled_shells": {"Fe 3d": {"electrons_per_atom": 6.3, "centre_eV": -4.02, "lower_mark_eV": -5.4, "upper_mark_eV": -1.3}, "Pd 4d": {"electrons_per_atom": 9.3, "centre_eV": -2.83, "lower_mark_eV": -4.9, "upper_mark_eV": -0.9}, "Al 3p": {"electrons_per_atom": 2.0, "centre_eV": -3.85, "lower_mark_eV": -5.8, "upper_mark_eV": -1.1}}, "states_at_the_fermi_level_per_eV_per_atom": 0.46, "mean_states_per_eV_per_atom_in_ranges_from_the_fermi_level": {"−1.5 to 0 eV": 1.13, "−0.3 to 0 eV": 0.74, "0 to 0.3 eV": 0.38, "0 to 1.5 eV": 0.55}, "shares_at_the_fermi_level_percent": {"Pd 4d": 59, "Fe 3d": 16, "Al 3p": 4, "the rest": 21}, "states_at_the_fermi_level_per_eV_per_atom_of_its_element": {"Fe 3d": 0.59, "Pd 4d": 0.36, "Al 3p": 0.13}}, "structure": {"cell": {"a": 7.46, "b": 7.769, "c": 4.009}, "sites": [["Fe", "2a", 0, 0, 0], ["Pd", "4e", 0.25, 0.25, 0], ["Pd", "4h", 0.2943, 0, 0.5], ["Pd", "4j", 0, 0.208, 0.5], ["Al", "2b", 0.5, 0, 0]], "relaxed_in": "r²SCAN", "starting_structure": "a calculated one from the Alexandria database"}, "ground_state": {"method": "r²SCAN", "program": "our DFT code", "energy_above_hull_meV_per_atom": 25, "magnetic_order": "ferromagnetic"}, "notes_on_the_results": {"notes": ["Within 1.5 eV of the Fermi level the density of states, per eV and atom and averaged over about 0.1 eV, is highest (1.68) at the lower end of that range. Within 1.5 eV of the Fermi level it is lowest (0.35) at +0.35 eV."]}, "run_times": {"this_property": ["Our DFT code, r²SCAN single point with density of states (8 atoms, 441 k-points, 2,304-point k-mesh for the density of states, spin-polarised): 94 s on 16 vCPUs (Intel Xeon)."]}}